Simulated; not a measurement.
{"formula": "TaFeSi", "space_group": "Pnma", "property": "magnetocrystalline anisotropy and orbital moments", "method": {"name": "r²SCAN with spin–orbit coupling, in the projected form, by second variation, summed by tetrahedra, without the spins' canting", "program": "dft", "known_error": "On 20 ferromagnetic metals in our tests, given their measured structures and orders, it had the measured easy direction for 16 and the anisotropy constant within a factor of two for 10, but another order can reverse its sign. r²SCAN has no unique form for spins that can tilt. On 60 random magnets with small cells, in the DFT code but with smearing, older PAW data and coarser k-meshes, the spin–orbit part in its multicollinear form, which we trust less, differed from the projected form's by a median of 21%, and had the other sign for 6."}, "notes": ["With so heavy an element, second variation can be a third off a self-consistent result.", "The anisotropy is for 0 K, and includes the dipolar energy. We haven't tested the orbital moments against measurements.", "The remaining notes are on the crystal's structure and ground state.", "r²SCAN can give a metal moments that are too large, or that the real one lacks, and can choose the wrong order."], "caution": "The crystal's structure or ground state is in some doubt; see the notes after the results.", "values": {"anisotropy_constant_MJ_per_m3": 2.05, "anisotropy_energy_meV_per_magnetic_atom": 0.52, "easy_axis": "b", "hard_axis": "a", "direction_is_clear_of_the_k_point_error": true, "orbital_moments_μB": {"spins along b": {"Fe": 0.126}, "spins along c": {"Fe": 0.108}}}, "structure": {"cell": {"a": 6.292, "b": 3.513, "c": 7.401}, "sites": [["Ta", "4c", 0.0328, 0.25, 0.1681], ["Fe", "4c", 0.1374, 0.25, 0.564], ["Si", "4c", 0.2673, 0.25, 0.8698]], "relaxed_in": "r²SCAN", "starting_structure": "a calculated one from the Materials Project"}, "ground_state": {"method": "r²SCAN", "program": "dft", "energy_above_hull_meV_per_atom": 0, "magnetic_order": "antiferromagnetic"}, "notes_on_the_results": {"notes": ["In the calculated order, spins are parallel out to 3.51 Å, and opposed in all of the Fe–Fe pairs at 4.18 Å and in all at 4.33 Å. The real crystal's pattern can be another.", "Spin–orbit coupling is added to the collinear state by second variation. In r²SCAN the spin moments within atomic spheres are Fe ±2.18 μB.", "The easiest direction is b. Spins along c cost 0.52 meV per magnetic atom more, and along a, the hardest, 0.83. The barrier between the first two is K = 2.05 MJ/m³, to within about 0.10 from the k-points and how they are summed.", "In meV per magnetic atom, the energy along c less that along b is made of +0.52 from spin–orbit coupling in second variation with smearing, −0.04 from removing the smearing and +0.04 from the dipolar fields between the atoms (without a sample's shape). Half the change in each element's spin–orbit energy is Ta +0.53, Fe +0.02, Si +0.01. That splits what two elements cause together equally between them, and would add up to the first part if second order were exact.", "Orbital moments are means over a site's atoms, projected on orthogonalised (Löwdin) atomic orbitals, in second variation, and positive where parallel to the atom's spin.", "The dipolar part is summed over the spin density of the run without spin–orbit coupling. It leaves out each atom's field on itself, taking an atom to be all the points that lie nearest to it.", "In its projected form, r²SCAN sees the spin density only along the direction that is being tested, so a tilt of the spins away from that direction has no exchange field. Symmetry lets the spins cant when they lie along some of these directions. The projected form leaves out the energy of that canting, which can exceed the whole anisotropy, and reverse its sign.", "The finest k-mesh has 2,160 points. The directions' energies are summed on it by tetrahedra, which have no smearing but converge more slowly with the k-mesh. The density, the spin and orbital moments and the elements' shares have a Gaussian smearing of 0.1 eV. The PAW data and the cutoff, of 561 eV, are the defaults of the DFT code.", "The remaining notes are on the crystal's structure and ground state.", "Learned potentials relaxed some other structures of this formula and put them higher, and DFT didn't calculate them, so one may still be lower."]}, "run_times": {"this_property": ["r²SCAN single point (12 atoms, 270 k-points, spin-polarised): 40 s on 8 vCPUs (Intel Xeon).", "NumPy and SciPy, dipolar sum over the spin density: 4 s on 8 vCPUs (Intel Xeon).", "r²SCAN single point with force-theorem magnetic anisotropy, continued from the converged state (12 atoms, 270 k-points, 2,160-point k-mesh for the non-self-consistent bands, spin-polarised): 6.1 min on 8 vCPUs (Intel Xeon).", "Together these used 55 vCPU-minutes."]}}